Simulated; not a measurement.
{"formula": "Ca6Si2O", "space_group": "P2_1/c", "property": "band gap under pressure", "method": {"name": "r²SCAN, from cells of slightly less and more volume with the shape and atoms relaxed, at 0 K", "program": "dft", "known_error": "In our tests of r²SCAN on nine mostly stiff crystals without moments, the gap's dE/d ln V was on average 1.0 eV from the measured one and its dE/dP 7 meV per GPa, though a soft crystal's error per GPa can be many times that."}, "caution": "Some of these results are doubtful; see the notes after them.", "values": {"gap_slope_with_pressure_meV_per_GPa": -12.4, "gap_slope_with_log_volume_eV": 0.43, "least_direct_gap_slope_with_log_volume_eV": null, "hydrostatic_bulk_modulus_GPa": 34.4}, "structure": {"cell": {"a": 6.769, "b": 6.882, "c": 11.75, "beta": 125.12}, "sites": [["Ca", "4e", 0.1768, 0.0134, 0.2445], ["Ca", "4e", 0.238, 0.7159, 0.0353], ["Ca", "4e", 0.3201, 0.2035, 0.0363], ["Si", "4e", 0.2598, 0.0408, 0.7503], ["O", "2a", 0, 0, 0]], "relaxed_in": "r²SCAN", "starting_structure": "a calculated one from the Alexandria database"}, "ground_state": {"method": "r²SCAN", "program": "dft", "energy_above_hull_meV_per_atom": 67, "band_gap_eV": 0.48, "magnetic_order": "none"}, "notes_on_the_results": {"notes": ["With 2% less and more volume (steps of 0.02 in ln V), and the shape and atoms relaxed, the pressure changes by +0.71 and −0.66 GPa, which is a bulk modulus of 34.4 GPa. Each 1% of volume changes a by 0.19%, b by 0.56% and c by 0.22%, and the angles too.", "The r²SCAN gap changes by −11 meV when squeezed and by +6 meV when stretched, so dE/d ln V is 0.43 eV and dE/dP is −12.4 meV per GPa. The two sides differ, so that slope is rough.", "The least direct gap changes by +21 meV when squeezed and by −74 meV when stretched. Those make no single slope. The squeezed side alone gives a dE/d ln V of −1.05 eV and the stretched side −3.71, and neither counts as a result.", "A slope of under 1 eV in the volume is within the method's error, so even its sign is unsure.", "The remaining notes are on the crystal's structure and ground state.", "In r²SCAN, a gap as narrow as this crystal's is often half the real one, or less."]}, "run_times": {"this_property": ["r²SCAN relaxation in a fixed cell, 7 runs (18 atoms, 96 k-points): from 12 s (1 step) to 26 s (4 steps) on 16 vCPUs (AMD EPYC), summing to 2.3 min.", "r²SCAN single point with band energies, 3 runs (18 atoms, 60 k-points): from 8 s (bands at 37 k-points) to 11 s (bands at 39 k-points) on 16 vCPUs (AMD EPYC), summing to 30 s.", "Together these used 45 vCPU-minutes."]}}